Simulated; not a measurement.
{"formula": "MgB4", "space_group": "Pnma", "property": "spin–orbit splittings at the band edges", "method": {"name": "r²SCAN with spin–orbit coupling", "program": "dft", "known_error": "In our tests on 11 semiconductors with no atom heavier than tellurium, r²SCAN's split-off energies were typically 5% under the measured ones (in Carrier and Wei, arXiv:cond-mat/0403409), while its gaps are usually too narrow, and its spin splittings have had only one test against measurement (Sakano et al., arXiv:1205.3005)."}, "notes": ["The bands, and so the gap, were made self-consistent with spin–orbit coupling, with no atom moved.", "The crystal has an inversion, which with time reversal keeps every level twofold, so no band's spins are split.", "Coordinates of k are in the reciprocal axes of the conventional cell."], "caution": "The crystal's structure or ground state is in some doubt; see the notes after the results.", "structure": {"cell": {"a": 5.483, "b": 4.38, "c": 7.398}, "sites": [["Mg", "4c", 0.043, 0.25, 0.1386], ["B", "4c", 0.0521, 0.25, 0.6478], ["B", "4c", 0.2214, 0.25, 0.8477], ["B", "8d", 0.1328, 0.0581, 0.4372]], "relaxed_in": "r²SCAN", "starting_structure": "a measured one from the Crystallography Open Database"}, "values": {"r²SCAN_gap_without_the_coupling_eV": 0.45, "r²SCAN_gap_with_the_coupling_eV": 0.44, "valence_top_at": "Γ", "conduction_bottom_at": "near k = (0.3, 0, 0.45)", "valence_spin_splitting_meV": 0, "valence_spin_splitting_coefficient_α_eV_Å": 0, "conduction_spin_splitting_meV": 0, "conduction_spin_splitting_coefficient_α_eV_Å": 0}, "ground_state": {"method": "r²SCAN", "program": "dft", "energy_above_hull_meV_per_atom": 0, "magnetic_order": "none"}, "notes_on_the_results": {"notes": ["Without the coupling, neither edge is a threefold level that lies clear of the other bands, so no split-off energy is given.", "The remaining notes are on the crystal's structure and ground state.", "In r²SCAN, a gap as narrow as this crystal's is often half the real one, or less."]}, "run_times": {"this_property": ["r²SCAN+SOC single point with band energies (20 atoms, 80 k-points, with a search for the band edges): 2.4 min on 16 vCPUs (Intel Xeon)."]}}